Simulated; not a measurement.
{"material": "amorphous Al₂O₃", "defect": "Cl in place of O", "method": "These results are calculated by density functional theory, in the hybrid HSE06 unless a key names another functional. The film is modelled by 6 periodic cells, with no surface, which were chosen from 8 for a low energy and a wide gap. First the learned potential PET-MAD-S 1.6 quenched them from the melt at about 60 K/ps, with springs to keep hot anions from pairing. r²SCAN then aged each by keeping whichever of over 100 local disturbances lowered it, and r²SCAN+rVV10 relaxed it to zero stress. Plain r²SCAN then relaxed its atoms once more. Each site is a random O atom of a cell. The film only relaxes about the defect, and isn't melted or annealed with it, so an impurity that was there during growth may be bonded otherwise. Our plane-wave PAW DFT code relaxed each charge at fixed volume and spin, first in r²SCAN (500 eV) from distorted starts and from the neighbouring charges' structures, and then in HSE06 (450 eV) from the best of those, at the k-point (¼, ¼, ¼), with Γ too for the band edges. Spin–orbit coupling and zero-point motion are left out. Charged cells have Kumagai and Oba's correction, and vertical levels that of Gake et al., both in our own code, with the film's dielectric constants from perturbation theory in r²SCAN, at Γ in one to three of its cells.", "known_error": "In our tests, mostly on vacancies, H and main-group guests in oxides and nitrides, a site's thermodynamic level in HSE06 moved by 0.05 eV in VASP at the same structures (root mean square), by 0.2 in a cell four times as large, and by 0.2 with 60% more starts, which moved a mean of six sites by 0.1. Most hardly moved, and a few by 1 eV or more. Those starts moved HSE06's vertical levels by 0.4 eV, and formation energies in both HSE06 and r²SCAN by 0.2, apart from two sites in Si₃N₄. Where we compared them, HSE06's gaps of such cells lay from about 1.5 eV under measured ones (SiO₂ and AlN) to about 1 over (Nb₂O₅), so whether a level near an edge is in a real film's gap isn't settled.", "check_against_measurements": "In HSE06, eleven vertical levels in amorphous oxides were 0.9 eV from measured absorption, photoemission and detrapping energies (root mean square), which misses our bar of 0.6, though an absorption also has the attraction that these leave out. The error in a change was 1.2 eV, against 2.1 for predicting none. HSE06's thermodynamic levels in two silicate glasses failed against redox potentials in melts: under 80% of pairs were in order, and changes were worse than predicting none. A melt compensates each charge and these cells don't, and the errors follow the defect's charge, by about 1 eV for each unit.", "warnings": [], "definitions": "A level is the Fermi level at which two relaxed charges are equal in energy, whatever barrier lies between them. A vertical level keeps the atoms of its first charge, and has no attraction between electron and hole. Each method's edges are its own highest filled and lowest empty levels of the same cell with nothing added. They can be tail states, and they and the film's own traps can lie on the miscoordinated atoms that a fast quench leaves. U is the level at which a charge gains an electron less that at which it loses one. It is given only at sites where every carrier is on or beside the defect, so its mean needn't be the difference of the mean levels. A carrier counts as spread if under about half of it lies in a sphere of 15 atoms' volume. So small a cell can't hold a shallow, hydrogen-like state. A state with no unpaired electron is spin-restricted. Each method has its own state of each charge, which is the lowest that it found, except that one with a spread carrier has to be 0.7 eV lower to count, and one with a carrier trapped elsewhere 0.5 eV. Charges that weren't tried can be lower, as the film itself can trap further carriers. A bond is any contact within 0.45 Å of the covalent radii's sum that no third atom bridges at over 80°. Formation energies have the Fermi level at the method's own valence edge, and exchange atoms with Cl₂ molecules and O₂ molecules. They leave out what the glass itself gained, where undoing the defect shows a gain. An atom's spin or share is that in its Voronoi cell.", "charges_tried": ["+1", "0", "−1"], "site": "2 of 6", "place_angstrom": [3.56, 0.18, 1.6], "bonds_of_the_O_that_was_there_in_r2scan": "Al at 1.79, Al at 1.80, Al at 1.86 Å", "the_host_cells_atoms_by_number_of_bonds_in_r2scan": {"Al": {"4": 15, "5": 23, "6": 6}, "O": {"3": 53, "4": 13}}, "structure_before_relaxing_made_from_the_r2scan_host": {"lattice_angstrom": [[10.613, 0.201, -0.081], [0.205, 10.437, 0.081], [-0.082, 0.079, 10.507]], "positions_angstrom": {"Al1": [0.09, 1.56, 0.84], "Al2": [10.36, 4.73, 2.03], "Al3": [6.08, 9.12, 5.41], "Al4": [9.08, 7.19, 0.72], "Al5": [10.92, 10.19, 6.19], "Al6": [1.1, 4.56, 4.69], "Al7": [6.62, 8.23, 0.24], "Al8": [9.06, 8.56, 5.36], "Al9": [1.17, 6.33, 0.69], "Al10": [4.14, 3.89, 6.07], "Al11": [7.08, 5.2, 1.77], "Al12": [8.58, 2.74, 2.85], "Al13": [2.58, 0.48, 10.49], "Al14": [9.51, 4.34, 10.03], "Al15": [2.22, 7.5, 3.26], "Al16": [2.23, 0.08, 2.8], "Al17": [2.49, 2.92, 2.47], "Al18": [5.13, 1.25, 6.06], "Al19": [7.21, 7.86, 8.08], "Al20": [0.53, 5.56, 7.91], "Al21": [8.42, 10.6, 7.16], "Al22": [1.73, 3.21, 9.79], "Al23": [7.7, 0.56, 4.2], "Al24": [4.94, 3.39, 0.65], "Al25": [4.23, 6.46, 1.15], "Al26": [4.42, 6.78, 4.52], "Al27": [8.57, 10.39, 1.24], "Al28": [3.4, 0.84, 7.99], "Al29": [3.11, 9.39, 5.75], "Al30": [7.22, 7.48, 3.51], "Al31": [3.38, 5.25, 9.05], "Al32": [4.31, 8.61, 8.99], "Al33": [5.32, 0.55, 1.58], "Al34": [9.28, 2.84, 5.79], "Al35": [1.35, 7.0, 5.89], "Al36": [0.6, 8.96, 0.97], "Al37": [8.89, 1.88, 8.99], "Al38": [0.77, 8.59, 8.83], "Al39": [8.07, 4.79, 7.88], "Al40": [5.87, 0.5, 9.29], "Al41": [1.98, 2.05, 5.36], "Al42": [5.67, 2.74, 3.42], "Al43": [5.21, 6.2, 7.2], "Al44": [8.29, 5.3, 4.63], "O45": [8.32, 8.74, 7.01], "O46": [2.55, 9.13, 3.89], "O47": [5.61, 7.96, 4.1], "O48": [4.9, 7.86, 0.37], "O49": [7.68, 9.16, 4.2], "O50": [2.32, 1.61, 3.64], "O51": [1.3, 4.11, 2.92], "O52": [4.42, 4.56, 7.69], "O53": [2.65, 3.84, 5.13], "O54": [8.09, 3.51, 9.12], "O55": [4.93, 5.49, 5.53], "O56": [6.92, 5.65, 3.52], "O57": [7.93, 7.68, 9.81], "O58": [6.89, 6.04, 7.9], "O59": [4.64, 10.19, 5.4], "O60": [0.76, 0.08, 1.77], "O61": [8.58, 7.0, 4.72], "O62": [9.1, 1.82, 7.19], "O63": [3.36, 1.94, 6.51], "O64": [9.35, 4.43, 3.54], "O65": [6.83, 9.94, 0.89], "O66": [7.57, 0.63, 8.7], "O67": [8.4, 4.39, 6.17], "O68": [5.33, 2.82, 5.15], "O69": [6.1, 9.01, 8.99], "O70": [10.71, 7.76, 10.08], "O71": [4.14, 6.87, 8.51], "O72": [3.13, 7.54, 5.64], "O73": [3.75, 6.57, 2.88], "O74": [10.49, 2.8, 9.6], "O75": [10.85, 8.54, 5.49], "O76": [1.85, 2.16, 0.93], "O77": [9.48, 8.92, 1.32], "O78": [8.15, 2.31, 4.53], "O79": [1.4, 6.33, 4.22], "O80": [1.78, 4.55, 8.55], "O81": [2.77, 6.14, 10.64], "O82": [0.5, 5.4, 6.19], "O83": [0.35, 2.83, 5.37], "O84": [1.73, 7.82, 1.67], "O85": [5.88, 7.9, 6.69], "O86": [1.59, 0.27, 5.76], "O87": [7.36, 7.29, 1.71], "O88": [10.36, 6.49, 1.81], "O89": [0.6, 4.6, 0.35], "O90": [8.48, 0.91, 2.59], "O91": [5.16, 1.19, 7.84], "O92": [9.6, 5.42, 8.55], "O93": [9.32, 0.88, 0.03], "O94": [9.36, 10.47, 5.44], "O95": [4.26, 3.12, 2.33], "O96": [1.21, 7.22, 7.77], "O97": [6.96, 3.41, 2.33], "O98": [9.81, 3.02, 1.61], "O99": [6.74, 0.37, 5.86], "O100": [2.28, 1.61, 9.1], "O101": [5.49, 5.13, 0.93], "O102": [5.94, 1.0, 3.18], "O103": [5.6, 1.76, 0.26], "O104": [8.56, 5.19, 0.74], "O105": [3.3, 9.5, 7.62], "O106": [3.5, 3.78, 10.14], "O107": [4.25, 10.33, 9.73], "O108": [1.6, 9.6, 10.1], "O109": [10.49, 9.99, 7.86], "Cl110": [3.56, 0.18, 1.6]}}, "gap_in_hse06_ev": 5.55, "gap_in_r2scan_ev": 4.45, "levels": [{"charges": "+1/0", "above_valence_edge_in_hse06_ev": 5.27, "below_conduction_edge_in_hse06_ev": 0.29, "above_valence_edge_in_r2scan_ev": 4.34, "notes_on_hse06": ["Here a carrier lies mainly on the film's atoms beyond the defect's first neighbours at charge 0, in a trap that the film has anyway or that the defect made."]}, {"charges": "0/−1", "above_valence_edge_in_hse06_ev": 4.16, "below_conduction_edge_in_hse06_ev": 1.39, "above_valence_edge_in_r2scan_ev": 3.4, "notes_on_hse06": ["Here a carrier lies mainly on the film's atoms beyond the defect's first neighbours at charge 0 and −1, in a trap that the film has anyway or that the defect made."]}, {"charges": "+1/−1", "above_valence_edge_in_hse06_ev": 4.71, "below_conduction_edge_in_hse06_ev": 0.84, "above_valence_edge_in_r2scan_ev": 3.87, "notes_on_hse06": ["Here a carrier lies mainly on the film's atoms beyond the defect's first neighbours at charge −1, in a trap that the film has anyway or that the defect made."]}], "states_in_hse06": [{"charge": "+1", "unpaired_electrons": 0, "lowest_of_the_charges_tried_at_fermi_levels": "below 4.71 eV", "formation_energy_in_hse06_ev": 0.11, "formation_energy_in_r2scan_ev": 1.01, "correction_included_in_hse06_ev": 0.39, "bonds_of_the_added_Cl": "Al at 2.19, Al at 2.33 Å", "unpaired_electrons_tried_in_either_method": [0], "starts": {"HSE06": 1, "r²SCAN": 9}, "largest_force_ev_per_angstrom": 0.036, "relaxed_positions_of_atoms_that_moved_over_0.15_angstrom": {"Al3": [6.16, 9.09, 5.56], "Al7": [6.72, 8.26, 0.39], "Al13": [2.32, 0.44, 10.21], "Al16": [1.37, 0.22, 3.44], "Al17": [2.49, 2.86, 2.29], "Al28": [3.07, 0.68, 7.73], "Al29": [3.14, 9.22, 5.54], "Al32": [4.42, 8.36, 9.33], "Al33": [5.65, 0.64, 1.62], "Al38": [0.56, 8.6, 8.84], "Al40": [5.91, 0.58, 9.12], "Al41": [1.89, 2.22, 5.19], "O46": [2.38, 9.15, 3.91], "O47": [5.66, 7.91, 4.26], "O48": [5.02, 7.74, 0.47], "O60": [0.48, 0.07, 1.95], "O63": [3.2, 1.8, 6.31], "O65": [6.97, 9.88, 1.1], "O66": [7.54, 0.72, 8.57], "O69": [6.05, 9.15, 9.22], "O76": [1.82, 1.97, 0.81], "O83": [0.33, 3.11, 5.31], "O85": [5.75, 7.97, 6.92], "O86": [0.85, 0.68, 5.04], "O91": [4.87, 1.02, 7.81], "O100": [2.2, 1.63, 8.91], "O103": [5.61, 1.64, 0.13], "O105": [2.25, 9.83, 6.93], "O107": [3.55, 9.85, 9.23], "O108": [1.13, 9.79, 10.14], "O109": [10.27, 9.97, 7.82], "Cl110": [3.65, -0.27, 1.57]}}, {"charge": "0", "unpaired_electrons": 1, "carriers": "some trapped elsewhere in the film", "formation_energy_in_hse06_ev": 5.37, "formation_energy_in_r2scan_ev": 5.36, "bonds_of_the_added_Cl": "Al at 2.20, Al at 2.34 Å", "atoms_with_most_spin": [{"atom": "Al24", "spin": 0.48, "from_the_added_atom_angstrom": 4.2, "bonds": "O at 1.77, O at 1.92, O at 1.95, O at 2.00 Å"}], "other_minima": [{"uncorrected_energy_over_this_in_hse06_ev": 0.18, "unpaired_electrons": 1}], "unpaired_electrons_tried_in_either_method": [1], "starts": {"HSE06": 3, "r²SCAN": 19}, "largest_force_ev_per_angstrom": 0.018, "relaxed_positions_of_atoms_that_moved_over_0.15_angstrom": {"Al7": [6.71, 8.24, 0.39], "Al13": [2.33, 0.45, 10.2], "Al16": [1.38, 0.24, 3.41], "Al17": [2.55, 2.87, 2.22], "Al18": [5.01, 1.2, 5.96], "Al24": [5.07, 3.35, 0.4], "Al28": [3.07, 0.68, 7.71], "Al29": [3.12, 9.22, 5.52], "Al32": [4.4, 8.35, 9.34], "Al33": [5.57, 0.58, 1.59], "Al38": [0.56, 8.61, 8.83], "Al40": [5.87, 0.54, 9.08], "Al41": [1.9, 2.22, 5.16], "O46": [2.34, 9.14, 3.92], "O48": [4.99, 7.77, 0.48], "O50": [2.37, 1.68, 3.48], "O51": [1.43, 4.11, 2.82], "O60": [0.46, 0.07, 1.94], "O63": [3.2, 1.8, 6.28], "O65": [6.96, 9.84, 1.15], "O66": [7.52, 0.71, 8.56], "O69": [6.05, 9.11, 9.19], "O76": [1.82, 1.94, 0.78], "O83": [0.35, 3.1, 5.34], "O85": [5.76, 7.96, 6.87], "O86": [0.86, 0.68, 5.02], "O91": [4.87, 0.96, 7.73], "O93": [9.16, 0.92, 0.04], "O95": [4.35, 2.94, 2.14], "O100": [2.2, 1.64, 8.89], "O101": [5.46, 5.14, 1.08], "O103": [5.43, 1.41, 0.03], "O105": [2.24, 9.84, 6.92], "O107": [3.54, 9.85, 9.22], "O108": [1.14, 9.81, 10.13], "O109": [10.28, 9.98, 7.81], "Cl110": [3.57, -0.33, 1.6]}}, {"charge": "−1", "unpaired_electrons": 0, "carriers": "some trapped elsewhere in the film", "lowest_of_the_charges_tried_at_fermi_levels": "above 4.71 eV", "formation_energy_in_hse06_ev": 9.53, "formation_energy_in_r2scan_ev": 8.76, "correction_included_in_hse06_ev": 0.15, "bonds_of_the_added_Cl": "Al at 2.32, Al at 2.35 Å", "shortest_new_or_shortened_unbridged_contacts_between_the_films_cations": ["Al24–Al33 at 2.63 Å"], "trapped_pairs": [{"what": "a pair of electrons", "mainly_on": [{"atom": "Al24", "share": 0.32, "from_the_added_atom_angstrom": 4.1, "bonds": "O at 1.76, O at 1.87, O at 1.88, Al at 2.63 Å"}, {"atom": "Al33", "share": 0.25, "from_the_added_atom_angstrom": 2.3, "bonds": "O at 1.83, O at 1.89, O at 1.92, Cl at 2.32, Al at 2.63 Å"}]}], "unpaired_electrons_tried_in_either_method": [0, 2], "starts": {"HSE06": 2, "r²SCAN": 30}, "largest_force_ev_per_angstrom": 0.021, "relaxed_positions_of_atoms_that_moved_over_0.15_angstrom": {"Al1": [0.14, 1.39, 0.7], "Al6": [1.02, 4.71, 4.67], "Al7": [6.66, 8.29, 0.38], "Al13": [2.67, 0.36, 10.26], "Al16": [1.36, 0.26, 3.47], "Al18": [4.98, 1.14, 5.87], "Al25": [4.24, 6.3, 1.26], "Al28": [2.96, 0.77, 7.57], "Al29": [3.14, 9.16, 5.51], "Al31": [3.44, 5.08, 9.04], "Al32": [4.24, 8.12, 9.44], "Al33": [5.47, 0.8, 1.33], "Al38": [1.08, 8.78, 8.8], "Al40": [5.72, 0.25, 8.94], "Al41": [1.81, 2.29, 5.18], "O46": [2.22, 9.12, 4.01], "O48": [4.98, 7.72, 0.57], "O50": [2.3, 1.74, 3.55], "O52": [4.45, 4.42, 7.64], "O53": [2.6, 4.01, 5.14], "O59": [4.59, 10.03, 5.26], "O60": [0.34, 0.11, 2.1], "O63": [3.18, 1.9, 6.24], "O66": [7.37, 0.68, 8.56], "O69": [5.89, 8.88, 9.1], "O70": [10.97, 7.98, 10.03], "O71": [4.23, 6.65, 8.54], "O79": [1.26, 6.43, 4.21], "O83": [0.27, 3.14, 5.37], "O86": [0.81, 0.73, 5.09], "O91": [4.73, 0.66, 7.58], "O93": [9.12, 0.98, 0.01], "O95": [4.18, 3.37, 2.46], "O100": [2.33, 1.57, 8.94], "O103": [4.61, 0.49, -0.33], "O105": [2.29, 9.85, 6.87], "O107": [2.91, 9.22, 9.28], "O108": [1.11, 10.34, 10.42], "Cl110": [3.52, -0.31, 1.89]}}]}